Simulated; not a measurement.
{"formula": "FePdAu", "space_group": "C2/m", "property": "magnetocrystalline anisotropy and orbital moments", "method": {"name": "r²SCAN with spin–orbit coupling, in the projected form, by second variation, summed by tetrahedra", "program": "dft", "known_error": "On 20 ferromagnetic metals in our tests, given their measured structures and orders, it had the measured easy direction for 16 and the anisotropy constant within a factor of two for 10, but another order can reverse its sign. r²SCAN has no unique form for spins that can tilt. On 60 random magnets with small cells, in the DFT code but with smearing, older PAW data and coarser k-meshes, the spin–orbit part in its multicollinear form, which we trust less, differed from the projected form's by a median of 21%, and had the other sign for 6. In the projected form, second variation came within 10% of self-consistent runs for 56 of the 58 of those that had both."}, "notes": ["The anisotropy field is 2K/M, the magnetic hardness is √(K/μ₀M²), and the bound on the energy product is for a coercivity as large as that field.", "With so heavy an element, second variation can be a third off a self-consistent result.", "The remaining notes are on the crystal's structure and ground state.", "r²SCAN puts the magnetic metals Cr, Fe and Co too low in energy beside many of their compounds, so one that has been made can seem unstable, most of all where that element is among its competing phases.", "r²SCAN can give a metal moments that are too large, or that the real one lacks, and can choose the wrong order."], "structure": {"cell": {"a": 14.004, "b": 2.881, "c": 4.537, "beta": 95.43}, "sites": [["Fe", "4i", 0.0583, 0, 0.2097], ["Pd", "4i", 0.4092, 0, 0.2895], ["Au", "4i", 0.2807, 0, 0.7582]], "relaxed_in": "r²SCAN", "starting_structure": "a calculated one from the Alexandria database"}, "values": {"anisotropy_constant_MJ_per_m3": 0.43, "anisotropy_energy_meV_per_magnetic_atom": 0.12, "easy_axis": "b", "hard_axis": "[−0.37 0 1]", "direction_is_clear_of_the_k_point_error": true, "anisotropy_field_T": 1.2, "magnetic_hardness_parameter": 0.8, "bound_on_the_energy_product_kJ_per_m3": 169, "spin_magnetisation_T": 0.92, "orbital_moments_μB": {"spins along b": {"Fe": 0.04, "Pd": 0.033, "Au": 0.024}, "spins along [0.29 0 1]": {"Fe": 0.041, "Pd": 0.038, "Au": 0.018}}}, "ground_state": {"method": "r²SCAN", "program": "dft", "energy_above_hull_meV_per_atom": 59, "magnetic_order": "ferromagnetic"}, "notes_on_the_results": {"notes": ["Spin–orbit coupling is added to the collinear state by second variation. In r²SCAN the spin moments within atomic spheres are Fe 3.29, Pd 0.32, Au 0.04 μB. The magnetic atoms are taken to be those of Fe.", "The easiest direction is b. Spins along [0.29 0 1] cost 0.123 meV per magnetic atom more, and along [−0.37 0 1], the hardest, 0.401. The barrier between the first two is K = 0.43 MJ/m³, to within about 0.06 from the k-points and how they are summed.", "In meV per magnetic atom, the energy along [0.29 0 1] less that along b is made of +0.115 from spin–orbit coupling in second variation with smearing, −0.011 from removing the smearing and +0.018 from the dipolar fields between the atoms (without a sample's shape). Half the change in each element's spin–orbit energy is Fe +0.121, Pd +0.060, Au −0.045. That splits what two elements cause together equally between them, and would add up to the first part if second order were exact.", "Orbital moments are means over a site's atoms, projected on orthogonalised (Löwdin) atomic orbitals, in second variation, and positive where parallel to the atom's spin.", "The dipolar part is summed over the spin density of the run without spin–orbit coupling. It leaves out each atom's field on itself, taking an atom to be all the points that lie nearest to it. With touching spheres as the atoms, it would be +0.019 meV per magnetic atom, in place of +0.018.", "In its projected form, r²SCAN sees the spin density only along the direction that is being tested, so a tilt of the spins away from that direction has no exchange field.", "The finest k-mesh has 6,075 points. The directions' energies are summed on it by tetrahedra, which have no smearing but converge more slowly with the k-mesh. The density, the spin and orbital moments and the elements' shares have a Gaussian smearing of 0.1 eV. The PAW data and the cutoff, of 561 eV, are the defaults of the DFT code.", "The anisotropy is for 0 K, and includes the dipolar energy. We haven't tested the orbital moments against measurements. The anisotropy belongs to the distorted crystal, and can be quite different in space group Cmcm, with which the relaxation began.", "The remaining notes are on the crystal's structure and ground state.", "The crystal's relaxation began in space group Cmcm with 6 atoms in the primitive cell, and didn't keep that symmetry."]}, "run_times": {"this_property": ["r²SCAN single point (12 atoms, 225 k-points, spin-polarised): 27 s on 8 vCPUs (Intel Xeon).", "NumPy and SciPy, dipolar sum over the spin density: 3 s on 8 vCPUs (Intel Xeon).", "r²SCAN single point with force-theorem magnetic anisotropy, continued from the converged state, 2 runs (12 atoms, 225 k-points, spin-polarised): 5.9 min (1,800-point k-mesh for the non-self-consistent bands) and 15 min (6,075-point k-mesh for the non-self-consistent bands) on 8 vCPUs (Intel Xeon).", "Together these used 2.9 vCPU-hours."]}}